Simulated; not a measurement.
{"formula": "LaMn3Ga4O12", "space_group": "Im-3", "property": "lattice thermal conductivity", "of": {"temperature_K": 300}, "method": {"name": "the phonons' Boltzmann equation with three-phonon, four-phonon and isotope scattering but none by spins, and wave-like tunnelling between branches, on forces from r²SCAN+U", "program": "The DFT code, phono3py 4.13 and FourPhonon 1.3, with our own scripts for the force constants and the isotopes' scattering", "known_error": "In our test of r²SCAN near 300 K on 44 crystals that are bonded in three dimensions, it lay typically 13% above single crystals' measured values and 50% above polycrystals', and one in ten was off by a factor of 2. None of those was a metal or a magnet, or held hydrogen. Our tests used an earlier version of our scripts."}, "notes": ["The conductivity is a mean over directions, for the perfect lattice as it is at 0 K, whether or not that survives to this temperature.", "The force constants were fitted to the forces in 26 randomly displaced supercells, with Born charges found by perturbation theory with PBEsol+U, on the crystal as relaxed in that, with a U of 3.9 eV on Mn.", "The forces are those of the antiferromagnetic state that was calculated, at 0 K. Heat that the spins carry is left out, and so is their scattering of phonons. That scattering would lower the lattice's part, above all where the spins are disordered. In our test at 300 K, MnF₂, MnO and MnTe, and NiO and Fe₂O₃ with a U, came out at 0.7 to 1.4 times their measured conductivities, but Cr₂O₃ at 3.4 times.", "The strongest bonds set the cubic forces' share, which says little of a loosely held atom.", "The carriers' medians are weighted by the heat that each mode carries, and that of the free path needn't be the product of the other two. These medians follow whichever modes still carry the heat, so more scattering can raise them.", "Branches are counted from the lowest at each wavevector.", "The phonons' mesh has 343 wavevectors, and a listed mode's share of the heat is that of all its equivalent wavevectors together. The modes nearest Γ also stand for the longer waves that the mesh misses, so their shares, and those of the lowest frequencies, depend on the mesh.", "Tunnelling between branches is in the conductivity, and is left out of the shares of the heat and of the medians.", "The crystal is taken as perfectly ordered, and any mixing of its elements on one kind of site, as in a solid solution, would usually lower the conductivity, and greatly if their masses differ widely.", "The heat capacity and the diffusivity too are the vibrations' alone.", "Wavevectors q are in the reciprocal axes of the conventional cell.", "The remaining notes are on the crystal's structure and ground state.", "In our tests on oxides, the gap in r²SCAN with a U missed measured ones by 0.5 eV on average, and was about as often too wide as too narrow.", "r²SCAN+U can choose the wrong magnetic order, or give one to a crystal that really has none."], "structure": {"cell": {"a": 7.416}, "sites": [["La", "2a", 0, 0, 0], ["Mn", "6b", 0, 0.5, 0.5], ["Ga", "8c", 0.25, 0.25, 0.25], ["O", "24g", 0, 0.1767, 0.3096]], "relaxed_in": "r²SCAN+U (U = 1.7 eV on Mn)", "starting_structure": "a calculated one from the Alexandria database"}, "values": {"conductivity_W_per_m_K": 11, "isotopically_pure_conductivity_W_per_m_K": 11, "conductivity_in_100_nm_grains_W_per_m_K": 5.6, "frequency_below_which_heat_is_carried_in_100_nm_grains_cm-1": {"50%": 91, "90%": 240}, "percent_of_heat_by_the_lowest_three_branches_in_100_nm_grains": 61, "lattice_thermal_diffusivity_mm2_per_s": 3.5, "isochoric_heat_capacity_MJ_per_m3_K": 3.09, "heat_carriers": {"median_free_path_nm": 110, "median_speed_km_per_s": 3.8, "median_lifetime_ps": 25, "percent_of_heat_capacity_that_carries_half_the_heat": 0.31}, "frequency_below_which_heat_is_carried_cm-1": {"50%": 67, "90%": 179}, "percent_of_heat_by_frequency_cm-1": {"0 to 50": 27, "50 to 75": 37, "75 to 100": 12, "100 to 125": 8, "125 to 150": 2, "150 to 175": 3, "175 to 200": 2, "200 to 225": 2, "225 to 250": 1, "over 250": 4}, "percent_of_heat_by_branch": {"1": 17, "2": 42, "3": 22, "4": 1, "5": 1, "6": 3, "7 to 60": 15}, "modes_that_carry_the_most_heat": [{"branch": 2, "at": "q = (1/7, 1/7, 0)", "equivalent_wavevectors": 12, "frequency_cm-1": 38, "speed_km_per_s": 4.1, "lifetime_ps": 110, "percent_of_heat": 21.8}, {"branch": 3, "at": "q = (1/7, 1/7, 0)", "equivalent_wavevectors": 12, "frequency_cm-1": 68, "speed_km_per_s": 7.2, "lifetime_ps": 30, "percent_of_heat": 18.7}, {"branch": 1, "at": "q = (1/7, 1/7, 0)", "equivalent_wavevectors": 12, "frequency_cm-1": 36, "speed_km_per_s": 3.8, "lifetime_ps": 30, "percent_of_heat": 5.2}, {"branch": 2, "at": "q = (2/7, 0, 0)", "equivalent_wavevectors": 6, "frequency_cm-1": 54, "speed_km_per_s": 4.0, "lifetime_ps": 58, "percent_of_heat": 4.9}, {"branch": 2, "at": "q = (2/7, 1/7, 1/7)", "equivalent_wavevectors": 24, "frequency_cm-1": 63, "speed_km_per_s": 3.6, "lifetime_ps": 19, "percent_of_heat": 4.5}, {"branch": 1, "at": "q = (2/7, 0, 0)", "equivalent_wavevectors": 6, "frequency_cm-1": 52, "speed_km_per_s": 3.8, "lifetime_ps": 45, "percent_of_heat": 3.4}, {"branch": 1, "at": "q = (2/7, 1/7, 1/7)", "equivalent_wavevectors": 24, "frequency_cm-1": 61, "speed_km_per_s": 3.3, "lifetime_ps": 14, "percent_of_heat": 2.9}, {"branch": 2, "at": "q = (2/7, 2/7, 0)", "equivalent_wavevectors": 12, "frequency_cm-1": 73, "speed_km_per_s": 3.6, "lifetime_ps": 23, "percent_of_heat": 2.5}], "heat_capacity_weighted_anharmonic_linewidth_percent_of_frequency": 1.8, "cubic_forces_at_classical_thermal_displacements_percent_of_harmonic": 13, "four_phonon_percent_of_heat_carrying_phonons_scattering": 5, "tunnelling_percent_of_conductivity": 6}, "ground_state": {"method": "r²SCAN+U", "program": "dft", "energy_above_hull_meV_per_atom": 16, "magnetic_order": "antiferromagnetic"}, "notes_on_the_results": {"notes": ["The isotopes' scattering is by Tamura's formula, with each atom's density of modes from our own sum over 16,666 wavevectors, in place of phono3py's widths. The Boltzmann equation's time includes two further solutions that were made as checks.", "The conductivity may not be converged, since the mesh of phonons has only 343 wavevectors.", "The conductivity would be 5% higher without four-phonon scattering, and 1% higher in the relaxation-time approximation.", "Our own correction for the longest sound waves, which phono3py's mesh samples poorly, gives 21% of the conductivity.", "The grains' walls are taken to scatter every phonon. The conductivity in grains includes 0.63 W/(m K) of tunnelling, which was calculated again with the walls' scattering added to the modes' widths.", "Tunnelling isn't calculated again for the mean values without four-phonon scattering and with one isotope of each element, but is held at 0.63 W/(m K).", "By the fitted force constants, the lowest optical mode at Γ is 96 cm⁻¹, with 64% of its kinetic energy on Mn and 19% on Ga; and the lowest mode of the waves that double the cell, at N, is 90 cm⁻¹, moving the atoms mostly across the wavevector, with 49% of its kinetic energy on La, 22% on Mn and 22% on Ga. A mode can be low because its atoms are heavy, so these shares needn't show which atom is held most loosely.", "A separate calculation of its harmonic spectrum, by frozen waves, found no imaginary mode at its own wavevectors."]}, "run_times": {"this_property": ["Drawing of randomly displaced supercells: 2 s on 4 vCPUs (AMD EPYC).", "r²SCAN+U single point, 30 runs (spin-polarised): from 37 s (120 atoms, 4 k-points) to 2.0 min (200 atoms, 4 k-points) on 16 vCPUs (AMD EPYC), summing to 32 min.", "PBEsol+U single point, 2 runs (40 atoms, 3×3×3 k-mesh, spin-polarised): 9 to 12 s each on 4 vCPUs (AMD EPYC).", "PBEsol+U single point (40 atoms, 5×5×5 k-mesh, spin-polarised): 9 s on 16 vCPUs (AMD EPYC).", "PBEsol+U search for the lowest filling of the orbitals (40 atoms, 2×2×2 k-mesh, spin-polarised, light settings): 20 s on 4 vCPUs (AMD EPYC).", "PBEsol+U relaxation (40 atoms, 3×3×3 k-mesh, spin-polarised, 4 steps): 13 s on 16 vCPUs (AMD EPYC).", "PBEsol+U single point with band energies, 2 runs (40 atoms, 5×5×5 k-mesh, spin-polarised): 12 s (bands at 6 k-points) and 15 s (bands at 16 k-points) on 16 vCPUs (AMD EPYC).", "PBEsol+U DFPT permittivity and Born charges with their ground state (40 atoms, 54 k-points, further k-points of its own for the field's response, spin-polarised): 44 s on 16 vCPUs (AMD EPYC).", "phono3py and FourPhonon, phonon Boltzmann transport with three-phonon scattering and randomly sampled four-phonon processes, after a fit of force constants to given forces (20 atoms, 343 three-phonon q-points): 2.5 min on 16 vCPUs (AMD EPYC).", "Together these used 9.8 vCPU-hours."]}}